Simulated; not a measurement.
{"formula": "ScZrRu2", "space_group": "Fm-3m", "property": "orbital make-up of the electronic states", "method": {"name": "r²SCAN, with Löwdin's projections of the states", "program": "our DFT code", "known_error": "In our tests on 61 crystals, our DFT code and VASP agreed within 0.05 eV on a centre and 1 point on a share nine times in ten, but another choice of orbitals often changes a share by 10 to 60% of itself, and typically moves a centre by 0.1 eV, or by 0.3 for an early metal's d and 0.7 for a metal's p."}, "notes": ["Our DFT code projects the states on free atoms' orbitals, made orthogonal by Löwdin's method, and our own script averages over energy, so counts and shares are approximate.", "A shell's centre is the mean energy of the middle 80% of its filled states, over all its element's atoms, and its marks are the means around their 10% and 90% points. Its count includes its share of the bonds, so a formally empty shell has one too.", "Energies are from the Fermi level, and states are counted down to −12 eV, or −17 for Sc 3d and Zr 4d. A shell may have gaps between its marks, so its centre is a mean and needn't be a level. Weight in a distant band can pull a mark far out, and the centre too.", "Densities of states are of both spins, and are converged to about 5%, except beside narrow peaks and in dips. Those at the Fermi level are averaged over about 0.1 eV, so beside a steep edge they take in its tail.", "The rest of the states lies in shells that aren't named, such as most elements' outer s, or in no orbital, as between the atoms. Most metals' empty p shells aren't projected on, so their neighbours' counts and shares take in part of that weight.", "The d shell of Sc is wide enough to take in part of the neighbours' states, so its weight in the filled states and at the Fermi level can be too high."], "structure": {"cell": {"a": 6.447}, "sites": [["Sc", "4a", 0, 0, 0], ["Zr", "4b", 0.5, 0.5, 0.5], ["Ru", "8c", 0.25, 0.25, 0.25]], "relaxed_in": "r²SCAN", "starting_structure": "a calculated one from the Materials Project"}, "values": {"filled_shells": {"Sc 3d": {"electrons_per_atom": 1.8, "centre_eV": -1.96, "lower_mark_eV": -3.5, "upper_mark_eV": -0.5}, "Zr 4d": {"electrons_per_atom": 2.9, "centre_eV": -2.33, "lower_mark_eV": -3.7, "upper_mark_eV": -0.6}, "Ru 4d": {"electrons_per_atom": 7.5, "centre_eV": -2.0, "lower_mark_eV": -3.4, "upper_mark_eV": -0.8}}, "states_at_the_fermi_level_per_eV_per_atom": 0.39, "mean_states_per_eV_per_atom_in_ranges_from_the_fermi_level": {"−1.5 to 0 eV": 1.26, "−0.3 to 0 eV": 0.51, "0 to 0.3 eV": 0.33, "0 to 1.5 eV": 0.28}, "shares_at_the_fermi_level_percent": {"Ru 4d": 33, "Zr 4d": 22, "Sc 3d": 15, "the rest": 30}, "states_at_the_fermi_level_per_eV_per_atom_of_its_element": {"Sc 3d": 0.24, "Zr 4d": 0.35, "Ru 4d": 0.26}}, "ground_state": {"method": "r²SCAN", "program": "our DFT code", "energy_above_hull_meV_per_atom": 0, "magnetic_order": "none"}, "notes_on_the_results": {"notes": ["Within 1.5 eV of the Fermi level the density of states, per eV and atom and averaged over about 0.1 eV, is highest (2.21) at −1.15 eV. Within 1.5 eV of the Fermi level it is lowest (0.11) at +1.00 eV."]}, "run_times": {"this_property": ["Our DFT code, r²SCAN single point with density of states (4 atoms, 10×10×10 k-mesh, 18×18×18 k-mesh for the density of states): 12 s on 4 vCPUs (AMD EPYC)."]}}